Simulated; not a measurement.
{"formula": "CsLiSeO3·2H2O", "space_group": "Cm", "property": "band gap", "method": {"name": "HSE06, without phonons or spin–orbit coupling, but for the values that name the coupling", "program": "dft", "known_error": "In our tests on crystals other than halides to which it gave 4 to 6 eV, HSE06 missed 14 measured band gaps by 0.4 eV on average, nearly always too narrow, and 28 edges of absorption by as much, either way."}, "notes": ["Coordinates of k are in the reciprocal axes of the conventional cell."], "structure": {"cell": {"a": 12.145, "b": 5.839, "c": 4.677, "beta": 105.83}, "sites": [["Cs", "2a", 0, 0, 0], ["Li", "2a", 0.3129, 0, 0.3549], ["H", "2a", 0.5222, 0, 0.4288], ["H", "2a", 0.5226, 0, 0.7709], ["H", "4b", 0.2277, 0.1296, 0.7684], ["Se", "2a", 0.7316, 0, 0.2779], ["O", "2a", 0.2118, 0, 0.6275], ["O", "2a", 0.4729, 0, 0.5653], ["O", "2a", 0.5867, 0, 0.1444], ["O", "4b", 0.2726, 0.2722, 0.1065]], "relaxed_in": "r²SCAN", "starting_structure": "a calculated one from the Open Quantum Materials Database"}, "values": {"band_gap_eV": 5.91, "gap_type": "indirect", "valence_top_at": "zone-boundary point k = (1, 0, −0.5)", "conduction_bottom_at": "zone-boundary point k = (0.5, 0.5, 0)", "least_direct_gap_eV": 6.28, "least_direct_gap_at": "zone-boundary point k = (0.5, 0.5, 0)", "band_gap_with_spin_orbit_eV": 5.91}, "ground_state": {"method": "r²SCAN", "program": "dft", "energy_above_hull_meV_per_atom": 0, "band_gap_eV": 4.96, "magnetic_order": "none"}, "notes_on_the_results": {"notes": ["Spin–orbit coupling doesn't change the gap in r²SCAN on this structure, and so is taken not to change HSE06's."]}, "run_times": {"this_property": ["HSE06 single point with band energies (12 atoms, 32 k-points, bands at 6 k-points): 12 s on 16 vCPUs (AMD EPYC).", "r²SCAN+SOC single point with band energies (12 atoms, 60 k-points, with a search for the band edges over many further k-points): 23 s on 16 vCPUs (AMD EPYC).", "Together these used 9.3 vCPU-minutes.", "Of these, the runs added for a study of the band edges with spin–orbit coupling (methods run: r²SCAN+SOC) used 6.1 vCPU-minutes.", "A calculation may also rest on runs that weren't added for it."]}}